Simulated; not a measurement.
{"formula": "Cr3Ni", "space_group": "Pm-3n", "property": "plasma frequency and Fermi velocity", "method": {"name": "r²SCAN", "program": "The DFT code and BoltzTraP2 26.3.1", "known_error": "In our tests on 28 metals, its plasma frequencies missed the measured ones by 13% in the median and were mostly too high, most of all in the magnets Fe and FeSn, at 1.7 and 2.6 times the measured."}, "notes": ["BoltzTraP2 interpolated the bands from 226 irreducible k-points. The sums over the Fermi surface are at 300 K, without spin–orbit coupling, averaged over magnetic domains. The plasma frequency is Drude's, unscreened. All electrons are taken to have one mean free path λ, which isn't calculated. Correlations that make electrons heavier are left out.", "These are the figures of the magnetic order that is given, and can change much with that order.", "The remaining notes are on the crystal's structure and ground state.", "r²SCAN puts the magnetic metals Cr, Fe and Co too low in energy beside many of their compounds, so one that has been made can seem unstable, most of all where that element is among its competing phases.", "r²SCAN can give a metal moments that are too large, or that the real one lacks, and can choose the wrong order."], "caution": "The crystal's structure or ground state is in some doubt; see the notes after the results.", "values": {"plasma_frequency_eV": 2.24, "rms_fermi_velocity_1e5_m_per_s": 1.92, "resistivity_times_mean_free_path_1e-16_ohm_m2": 19.7}, "structure": {"cell": {"a": 4.602}, "sites": [["Cr", "6c", 0.25, 0, 0.5], ["Ni", "2a", 0, 0, 0]], "relaxed_in": "r²SCAN", "starting_structure": "a calculated one from the Alexandria database"}, "ground_state": {"method": "r²SCAN", "program": "dft", "energy_above_hull_meV_per_atom": 133, "magnetic_order": "antiferromagnetic"}, "notes_on_the_results": {"notes": ["On their own k-mesh, these sums have 0.63 states per eV and atom at the Fermi level.", "The remaining notes are on the crystal's structure and ground state.", "Another structure of this formula, one from the Materials Project in space group Fm-3m, lies 29 meV per atom below the crystal.", "In its magnetic order, a distortion strains the crystal by up to 0.4%, which is averaged out in the structure that is given."]}, "run_times": {"this_property": ["r²SCAN single point with band energies, 3 runs (8 atoms, 1,024 k-points, spin-polarised): from 40 s (bands at 88 k-points) to 47 s (bands at 320 k-points) on 16 vCPUs (Intel Xeon), summing to 2.2 min.", "BoltzTraP2, band interpolation and Boltzmann transport, 2 runs (8 atoms, 12 bands): 5 s (88 irreducible k-points) and 5 s (226 irreducible k-points) on 4 vCPUs (Intel Xeon).", "Together these used 36 vCPU-minutes."]}}